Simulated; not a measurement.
{"formula": "Hf2CrMn3", "space_group": "R-3m", "property": "magnetic moments under pressure", "method": {"name": "r²SCAN, from cells of slightly less and more volume with the shape and atoms relaxed, at 0 K", "program": "dft", "known_error": "In our tests of r²SCAN on three strongly magnetic metals, the net moment's fall with pressure was within 12% of the measured one in two of them, but three times too small in YFe₂, and in 29 crystals whose d ln m/d ln V was 1 or more, another meta-GGA found no magnetic order in half, and typically differed by a factor of two in the rest."}, "notes": ["r²SCAN can give V, Cr or Mn moments that are too large, or that the real metal lacks, and may then make it far too soft. In one test, on ten metals in which a third or more of the atoms were of those elements and had at least 1 μB, three bulk moduli were 24 to 43% below the measured ones, and the rest within 18%.", "The values leave out spin–orbit coupling.", "The remaining notes are on the crystal's structure and ground state.", "r²SCAN can give a metal moments that are too large, or that the real one lacks, and can choose the wrong order."], "values": {"log_moment_slope_with_log_volume": 2.31, "hydrostatic_bulk_modulus_GPa": 79.8}, "structure": {"cell": {"a": 5.189, "c": 11.98}, "sites": [["Hf", "6c", 0, 0, 0.3754], ["Cr", "3a", 0, 0, 0], ["Mn", "9d", 0.5, 0, 0.5]], "relaxed_in": "r²SCAN", "starting_structure": "a calculated one from the Alexandria database"}, "ground_state": {"method": "r²SCAN", "program": "dft", "energy_above_hull_meV_per_atom": 0, "magnetic_order": "ferrimagnetic"}, "notes_on_the_results": {"notes": ["With 2% less and more volume (steps of 0.02 in ln V), and the shape and atoms relaxed, in the same magnetic order, the pressure changes by +1.82 and −1.37 GPa, which is a bulk modulus of 79.8 GPa. Each 1% of volume changes a by 0.31% and c by 0.38%.", "The integral of the spin density's size, which is 2.18 μB per atom, changes by −4.42% when squeezed and by +4.81% when stretched, so d ln m/d ln V is 2.31. The net moment changes by −0.092 and +0.159 μB per formula unit."]}, "run_times": {"this_property": ["r²SCAN relaxation in a fixed cell, 5 runs (6 atoms, 10×10×10 k-mesh, spin-polarised): from 11 s to 20 s (both of those: 3 steps) on 16 vCPUs (AMD EPYC), summing to 82 s."]}}